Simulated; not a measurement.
{"formula": "NaGaSi3O8", "space_group": "P-1", "property": "refractive index and optical absorption", "method": {"name": "r²SCAN by independent particles, moved to HSE06's gap, without excitons, local fields, phonons or spin–orbit coupling", "program": "dft", "known_error": "In our tests on 54 crystals with direct gaps over 1.2 eV, it missed the refractive index measured below the gap by 3% on average, while Abbe numbers were about a quarter too high, and absorption near the edge was often only half the measured."}, "notes": ["The onsets share the error of HSE06's gap. In our tests on 19 crystals other than halides to which it gave over 6 eV, HSE06 missed the measured gap, mostly an edge of absorption, by 0.65 eV on average, and was usually too narrow.", "The remaining notes are on the crystal's structure and ground state.", "The gap in r²SCAN is typically 20 to 30% too narrow, by our tests."], "structure": {"cell": {"a": 7.222, "b": 7.425, "c": 7.787, "alpha": 115.39, "beta": 107.29, "gamma": 100.45}, "sites": [["Na", "2i", 0.1463, 0.2767, 0.249], ["Ga", "2i", 0.2043, 0.8406, 0.18], ["Si", "2i", 0.2424, 0.1797, 0.823], ["Si", "2i", 0.3098, 0.5833, 0.8016], ["Si", "2i", 0.3606, 0.7904, 0.5565], ["O", "2i", 0.0428, 0.1135, 0.8648], ["O", "2i", 0.181, 0.7085, 0.9113], ["O", "2i", 0.2247, 0.3322, 0.7243], ["O", "2i", 0.2666, 0.9702, 0.6609], ["O", "2i", 0.2654, 0.6896, 0.3063], ["O", "2i", 0.2792, 0.5894, 0.5878], ["O", "2i", 0.3897, 0.1149, 0.3302], ["O", "2i", 0.444, 0.3093, 0.0469]], "relaxed_in": "r²SCAN", "starting_structure": "a calculated one from the Open Quantum Materials Database"}, "values": {"refractive_index_at_long_wavelengths": 1.54, "electronic_permittivity": 2.38, "refractive_index_at_589_nm": 1.55, "refractive_index_at_589_nm_by_polarisation": {"at 23° from a": 1.55, "at 59° from b": 1.55, "at 33° from b": 1.56}, "birefringence_at_long_wavelengths": 0.015, "birefringence_at_589_nm": 0.015, "abbe_number": 76, "onset_of_direct_absorption_at_1_per_μm_eV": 7.13, "onset_above_band_gap_eV": 0.65, "onset_of_direct_absorption_at_10_per_μm_eV": 7.99, "direct_absorption_at_589_nm_per_μm": 0, "efficiency_of_an_ideal_solar_cell_0.5_μm_thick_by_direct_absorption_percent": 0.0}, "measured": ["Measured on NaSi3GaO8 (phase not stated): refractive index 1.558 (at 589 nm, greatest principal value).", "Measured on NaSi3GaO8 (phase not stated): refractive index 1.552 (at 589 nm, least principal value)."], "ground_state": {"method": "r²SCAN", "program": "dft", "energy_above_hull_meV_per_atom": 1, "magnetic_order": "none"}, "notes_on_the_results": {"notes": ["Every transition is moved up by 1.20 eV, which makes the least direct gap 6.50 eV, as in HSE06. That is also its band gap, to within 0.02 eV.", "The transition across r²SCAN's least direct gap, at Γ, is weak: its Kane energy 2|p|²/m is 0.23 eV, as a mean over polarisations. The first transition at that point whose mean Kane energy is 1 eV or more lies 0.94 eV higher.", "Direct absorption that is under 1 per μm, but can still matter in a thick piece, begins at the least direct gap of 6.50 eV.", "Some polarisation reaches 1 per μm at 6.74 eV, and at 7.42 eV all of them do, a spread of 0.68 eV. The first polarisation lies at 51° from a and the last at 31° from a, 82° apart.", "Up to 13 eV, the mean ε₂, smoothed by 0.1 eV, has a peak of 2.7 at 12.0 eV."]}, "run_times": {"this_property": ["HSE06 single point with band energies (26 atoms, 3×3×3 k-mesh, bands at 8 k-points): 25 s on 16 vCPUs (AMD EPYC).", "r²SCAN single point with independent-particle optics (26 atoms, 4×4×4 k-mesh, 156 bands, k·p interpolation between the k-points): 48 s on 16 vCPUs (Intel Xeon).", "r²SCAN single point with independent-particle optics (26 atoms, 4×4×4 k-mesh, 1 k-point for the optics, 48 empty bands): 14 s on 16 vCPUs (AMD EPYC).", "Together these used 23 vCPU-minutes."]}}